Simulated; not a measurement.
{"material": "amorphous SiO₂/largely crystalline HfO₂ with an oxide layer of 75% Sr and 25% Mo", "family": "dipole layers between amorphous silica and largely crystalline hafnia", "design": {"dopant": "Sr", "codopant": "Mo", "share": 25}, "added_cations_1e14_per_cm2": {"Mo": 1.81, "Sr": 5.44}, "method": "Learned potentials made this structure. NEP89 quenched the two films, and PET-MAD relaxed them, and then, with every mass set to 25 u, melted the middle of the stack at 5000 K, held it at 3200 K for 4.5 ps, cooled it to 1400 K in 9 ps and then to 100 K, and relaxed it. r²SCAN at 500 eV (PAW, Γ point, dipole correction) then relaxed it for up to 12 steps, towards 0.12 eV/Å. Atoms tagged 0 stayed where the potentials put them, and those tagged 2 moved as one body. The undoped stacks' and crystalline oxides' values were calculated beforehand in the DFT code, with the same PAW files. A threshold shift is the vacuum step of a blank, which is the same stack with a layer of HfO₂, less this stack's.", "check_against_measurements": "This method missed its check: for six elements, differences between mean shifts were 0.32 V off, where 0.25 was allowed and predicting no change gives 0.44. That supports a large change's direction, and not its size. The other quantities are unchecked. No measured shift was compared for Mo. Measured with Sr alone, in other stacks: the most negative of five caps of unknown dose (Kirsch et al., Applied Physics Letters, 2008), whose shifts were 0.25 to 0.6 V in size (Sivasubramani et al., VLSI Symposium 2007).", "limits": "There is no silicon channel, gate metal or fixed charge, and the layer was put at the interface by hand. The potentials have no explicit long-range electrostatics. PET-MAD's energies favour large dipoles more than r²SCAN's do, so it probably exaggerates differences between layers. The slab's free faces can set its gap. The melt's height is fixed by an assumed volume for each oxide, which the added thickness mostly repeats.", "note": "This is one small glass. Its step scatters from glass to glass by 0.6 to 1.2 V, depending on the layer, so only the mean of many is a prediction. A state's shares are as the DFT code divides it among the atoms, and another division would give other shares.", "zero_of_the_shifts": "The blank only adds HfO₂ to HfO₂, which should shift nothing, yet its vacuum step lies 0.26 ± 0.05 V from that of the stack with no layer, for an unknown cause. So the zero of these shifts is unsure by about that much, and those from the blank were mostly more negative than the measured ones.", "threshold_shift_of_all_cells_V": {"mean": -0.851, "standard_error": 0.081, "cells": 127, "mean_from_the_stack_with_no_layer": -0.588}, "r2SCAN": {"vacuum_step_hafnia_less_silica_eV": -0.764, "slab_gap_eV": 2.825, "highest_filled_state_shares": {"Si": 0.0, "O": 0.94, "Hf": 0.04, "Mo": 0.0, "Sr": 0.02}, "lowest_empty_state_shares": {"Si": 0.01, "O": 0.41, "Hf": 0.02, "Mo": 0.56, "Sr": 0.01}, "threshold_shift_V": -0.483, "largest_force_left_eV_per_angstrom": 0.12, "dopants": {"Mo": {"effective_coordination_number": 4.09, "oxygen_bond_angstrom": 1.804, "share_of_its_oxygens_on_Si": 0.22, "share_of_its_oxygens_on_Hf": 0.33}, "Sr": {"effective_coordination_number": 5.4, "oxygen_bond_angstrom": 2.554, "share_of_its_oxygens_on_Si": 0.32, "share_of_its_oxygens_on_Hf": 0.54}}, "Si_O_Si_bridges": 45, "oxygens_on_one_Si": 6, "O_O_bonds": 0}, "structure_from_the_learned_potentials": {"cell_angstrom": [10.5, 10.5, 30.0], "elements": "Si O O O O O O Si O Si O O Si O Si Si O O O O O O O Si O Si Si Si O Si O O Si O Si O O O Si Si O O O O O O Si Si O O O O O O Si Si O O O O O Si Si O O O O Si O Si O Si Hf O O Hf O O Hf Hf Hf O O Hf O O Hf O O O O O O Hf Hf O O Hf O O O O O O O O Hf O O Hf O O Hf Hf O O Hf O O O O O O Hf O Hf O O O Hf O O O Hf Hf Hf Hf O O O O O Hf Hf O Mo O O Sr O Sr O Sr O Mo O Sr O Sr Sr O O O O", "tags": "11101010101011101001100101010110001111101001011000011100110100110100000121111222111222112121221211121112111222122122121122212111121221212121222211111111111111111111", "positions_angstrom": [[8.266, 3.209, 11.826], [2.288, 10.237, 11.593], [0.316, 7.975, 14.791], [4.388, 4.452, 6.331], [1.967, 7.85, 12.554], [7.135, 4.186, 6.264], [9.546, 2.253, 11.424], [8.097, 5.47, 6.64], [7.254, 2.484, 12.791], [2.338, 1.19, 6.076], [6.102, 1.584, 10.059], [5.652, 2.505, 7.709], [5.536, 7.201, 9.833], [7.021, 6.504, 10.063], [10.24, 5.299, 12.251], [0.326, 8.301, 8.701], [7.893, 8.341, 11.998], [5.387, 7.601, 8.309], [7.51, 8.94, 7.242], [5.86, 9.107, 13.408], [2.821, 4.349, 15.91], [2.685, 3.723, 8.044], [7.8, 0.941, 7.833], [0.534, 2.789, 11.092], [9.202, 10.196, 5.687], [4.805, 2.341, 10.746], [0.176, 9.542, 6.018], [1.392, 7.138, 13.944], [9.549, 5.746, 5.939], [2.723, 1.046, 12.418], [9.677, 6.527, 11.386], [5.148, 8.707, 6.047], [6.307, 1.23, 8.48], [0.181, 9.492, 7.633], [1.405, 8.9, 11.46], [3.74, 5.191, 13.002], [9.377, 8.286, 9.515], [4.373, 6.213, 10.431], [7.379, 5.084, 9.368], [5.132, 10.328, 6.304], [8.966, 4.409, 12.757], [1.743, 5.409, 6.104], [5.978, 4.854, 8.545], [1.711, 2.231, 12.037], [0.517, 6.892, 7.911], [3.547, 2.121, 9.75], [4.796, 5.41, 11.787], [0.481, 6.482, 6.337], [0.49, 7.967, 5.551], [2.345, 2.781, 5.618], [3.814, 0.568, 5.758], [5.576, 8.495, 10.805], [1.457, 8.467, 9.873], [0.583, 4.395, 11.214], [2.765, 4.144, 6.473], [6.256, 7.944, 6.979], [7.792, 3.953, 10.432], [5.884, 6.482, 12.495], [8.501, 5.274, 8.215], [4.282, 1.46, 12.026], [6.557, 0.323, 5.641], [7.849, 10.387, 6.572], [6.258, 8.115, 12.243], [10.303, 9.064, 11.802], [1.267, 0.123, 5.446], [0.889, 2.387, 9.582], [5.297, 0.058, 7.929], [2.272, 2.344, 8.789], [1.971, 1.234, 7.659], [5.749, 4.013, 7.155], [7.004, 6.656, 6.36], [9.224, 8.037, 11.107], [10.046, 2.224, 24.119], [5.148, 0.961, 20.32], [8.832, 10.116, 18.03], [3.19, 5.762, 20.295], [2.349, 0.716, 21.0], [3.648, 3.973, 24.545], [2.206, 7.472, 23.023], [4.796, 5.721, 24.111], [2.208, 3.532, 17.671], [5.116, 3.659, 14.732], [6.53, 5.651, 18.376], [10.044, 5.723, 24.127], [6.046, 5.722, 22.526], [6.088, 0.471, 24.493], [3.753, 2.349, 20.591], [2.236, 3.943, 20.916], [8.896, 7.475, 24.554], [0.402, 3.139, 18.235], [8.9, 0.48, 24.553], [4.716, 4.252, 20.364], [8.897, 3.972, 24.549], [4.795, 9.219, 24.117], [1.702, 9.39, 20.356], [0.796, 9.217, 22.542], [3.319, 2.259, 18.678], [7.36, 6.624, 16.853], [2.241, 1.656, 16.485], [0.839, 3.975, 24.492], [7.464, 7.402, 20.816], [0.654, 5.757, 13.469], [7.073, 8.512, 16.106], [3.324, 9.22, 22.729], [8.874, 7.259, 18.063], [3.6, 9.461, 19.395], [6.944, 10.427, 17.044], [8.575, 2.225, 22.73], [0.84, 0.474, 24.492], [7.461, 7.474, 23.02], [8.294, 5.414, 15.783], [3.648, 7.472, 24.544], [10.047, 9.223, 24.129], [6.342, 5.659, 20.282], [8.574, 9.226, 22.742], [3.32, 5.722, 22.728], [10.163, 1.137, 18.265], [0.802, 2.222, 22.536], [4.946, 0.1, 16.604], [7.412, 0.038, 20.862], [0.794, 5.726, 22.54], [3.326, 2.221, 22.735], [6.089, 3.978, 24.492], [7.214, 1.891, 20.078], [3.648, 0.47, 24.548], [5.43, 9.336, 20.376], [2.56, 9.117, 16.687], [7.5, 3.93, 20.815], [6.483, 9.079, 18.789], [7.462, 0.475, 23.025], [2.194, 7.444, 20.89], [8.573, 5.725, 22.739], [6.088, 7.468, 24.488], [8.526, 8.613, 19.447], [7.459, 3.975, 23.02], [3.198, 0.124, 17.631], [4.795, 2.222, 24.124], [2.378, 5.408, 18.514], [6.049, 2.228, 22.541], [10.423, 8.696, 19.884], [0.838, 7.474, 24.502], [6.049, 9.218, 22.535], [2.21, 3.971, 23.019], [2.211, 0.471, 23.021], [2.8, 0.946, 14.031], [4.091, 5.054, 14.87], [5.214, 6.146, 15.707], [0.244, 0.396, 13.85], [0.851, 7.483, 17.094], [7.547, 0.773, 15.39], [10.209, 3.863, 20.607], [6.983, 1.665, 18.196], [5.575, 1.215, 14.105], [9.227, 1.831, 19.875], [1.013, 1.486, 14.967], [10.158, 1.295, 16.234], [8.496, 3.21, 15.035], [5.1, 3.871, 11.244], [4.462, 8.473, 15.296], [8.816, 9.386, 14.273], [2.688, 6.761, 14.853], [0.594, 3.076, 14.485], [4.797, 7.045, 20.326], [1.272, 0.086, 18.668]]}, "structure_after_r2SCAN": {"cell_angstrom": [10.5, 10.5, 30.0], "elements": "Si O O O O O O Si O Si O O Si O Si Si O O O O O O O Si O Si Si Si O Si O O Si O Si O O O Si Si O O O O O O Si Si O O O O O O Si Si O O O O O Si Si O O O O Si O Si O Si Hf O O Hf O O Hf Hf Hf O O Hf O O Hf O O O O O O Hf Hf O O Hf O O O O O O O O Hf O O Hf O O Hf Hf O O Hf O O O O O O Hf O Hf O O O Hf O O O Hf Hf Hf Hf O O O O O Hf Hf O Mo O O Sr O Sr O Sr O Mo O Sr O Sr Sr O O O O", "tags": "11101010101011101001100101010110001111101001011000011100110100110100000121111222111222112121221211121112111222122122121122212111121221212121222211111111111111111111", "positions_angstrom": [[8.299, 3.225, 11.853], [2.366, 10.174, 11.663], [0.449, 7.931, 14.866], [4.388, 4.452, 6.331], [1.985, 7.776, 12.542], [7.135, 4.186, 6.264], [9.566, 2.258, 11.44], [8.097, 5.47, 6.64], [7.293, 2.494, 12.82], [2.338, 1.19, 6.076], [6.106, 1.574, 10.057], [5.652, 2.505, 7.709], [5.545, 7.195, 9.842], [7.033, 6.501, 10.05], [10.309, 5.287, 12.294], [0.326, 8.301, 8.701], [7.934, 8.29, 12.02], [5.387, 7.601, 8.309], [7.51, 8.94, 7.242], [5.91, 9.044, 13.457], [2.897, 4.334, 15.993], [2.685, 3.723, 8.044], [7.8, 0.941, 7.833], [0.564, 2.765, 11.116], [9.202, 10.196, 5.687], [4.807, 2.329, 10.744], [0.176, 9.542, 6.018], [1.487, 7.093, 13.977], [9.549, 5.746, 5.939], [2.776, 1.012, 12.463], [9.771, 6.529, 11.428], [5.148, 8.707, 6.047], [6.307, 1.23, 8.48], [0.181, 9.492, 7.633], [1.445, 8.868, 11.479], [3.796, 5.13, 13.029], [9.395, 8.272, 9.539], [4.388, 6.209, 10.453], [7.384, 5.076, 9.373], [5.132, 10.328, 6.304], [9.016, 4.413, 12.779], [1.743, 5.409, 6.104], [5.978, 4.854, 8.545], [1.722, 2.145, 12.042], [0.517, 6.892, 7.911], [3.55, 2.107, 9.749], [4.816, 5.386, 11.801], [0.481, 6.482, 6.337], [0.49, 7.967, 5.551], [2.345, 2.781, 5.618], [3.814, 0.568, 5.758], [5.608, 8.476, 10.834], [1.466, 8.484, 9.871], [0.651, 4.367, 11.27], [2.765, 4.144, 6.473], [6.256, 7.944, 6.979], [7.811, 3.969, 10.457], [5.925, 6.443, 12.5], [8.501, 5.274, 8.215], [4.316, 1.458, 12.041], [6.557, 0.323, 5.641], [7.849, 10.387, 6.572], [6.298, 8.074, 12.264], [10.344, 9.066, 11.826], [1.267, 0.123, 5.446], [0.895, 2.396, 9.59], [5.297, 0.058, 7.929], [2.272, 2.344, 8.789], [1.971, 1.234, 7.659], [5.749, 4.013, 7.155], [7.004, 6.656, 6.36], [9.273, 8.023, 11.136], [10.414, 2.091, 24.235], [5.447, 0.828, 20.453], [9.098, 10.026, 18.077], [3.525, 5.637, 20.431], [2.691, 0.575, 21.113], [4.016, 3.839, 24.662], [2.573, 7.338, 23.14], [5.164, 5.588, 24.228], [2.482, 3.449, 17.796], [5.145, 3.586, 14.752], [6.746, 5.547, 18.489], [10.412, 5.59, 24.244], [6.414, 5.589, 22.643], [6.456, 0.338, 24.609], [4.042, 2.211, 20.684], [2.571, 3.81, 21.039], [9.264, 7.341, 24.67], [0.717, 3.067, 18.441], [9.267, 0.347, 24.67], [5.045, 4.126, 20.5], [9.265, 3.838, 24.665], [5.163, 9.085, 24.234], [1.987, 9.253, 20.469], [1.163, 9.083, 22.658], [3.622, 2.154, 18.756], [7.528, 6.545, 16.956], [2.392, 1.583, 16.582], [1.207, 3.841, 24.608], [7.812, 7.276, 20.907], [0.708, 5.722, 13.531], [7.218, 8.434, 16.188], [3.691, 9.087, 22.846], [9.066, 7.196, 18.106], [3.863, 9.342, 19.478], [7.148, 10.358, 17.137], [8.943, 2.091, 22.846], [1.207, 0.34, 24.608], [7.829, 7.34, 23.137], [8.4, 5.335, 15.845], [4.016, 7.338, 24.661], [10.414, 9.089, 24.246], [6.67, 5.526, 20.407], [8.942, 9.092, 22.859], [3.688, 5.588, 22.845], [10.399, 1.074, 18.367], [1.17, 2.089, 22.653], [5.142, 0.013, 16.748], [7.748, -0.101, 20.953], [1.162, 5.593, 22.657], [3.694, 2.087, 22.852], [6.457, 3.845, 24.609], [7.482, 1.774, 20.21], [4.016, 0.336, 24.665], [5.708, 9.187, 20.494], [2.707, 9.073, 16.779], [7.838, 3.812, 20.931], [6.749, 8.985, 18.896], [7.83, 0.341, 23.142], [2.526, 7.326, 21.009], [8.941, 5.591, 22.856], [6.456, 7.335, 24.604], [8.802, 8.532, 19.53], [7.827, 3.841, 23.137], [3.387, 0.046, 17.756], [5.162, 2.088, 24.241], [2.729, 5.287, 18.654], [6.416, 2.095, 22.658], [10.74, 8.523, 19.877], [1.206, 7.34, 24.618], [6.417, 9.084, 22.652], [2.578, 3.838, 23.136], [2.579, 0.337, 23.138], [2.886, 0.927, 14.073], [4.159, 5.005, 14.913], [5.304, 6.05, 15.771], [0.312, 0.304, 14.07], [0.985, 7.452, 17.188], [7.675, 0.686, 15.441], [10.543, 3.699, 20.772], [7.232, 1.561, 18.326], [5.679, 1.153, 14.13], [9.486, 1.711, 19.983], [1.134, 1.459, 15.081], [10.271, 1.459, 16.372], [8.626, 3.134, 15.078], [5.121, 3.862, 11.215], [4.621, 8.396, 15.426], [8.898, 9.254, 14.342], [2.821, 6.723, 14.839], [0.738, 3.009, 14.469], [5.131, 6.938, 20.482], [1.505, 0.052, 18.833]]}, "run_times": ["melt and quench of 2 cells with the learned potential PET-MAD, 64 runs (164 atoms): 2,013 to 4,847 s each on 4 vCPUs (AMD EPYC, Intel Xeon).", "r²SCAN relaxation, 128 runs (164 atoms): 104 to 1,006 s each on 16 vCPUs (AMD EPYC, Intel Xeon).", "HSE06 single point, 4 runs (164 atoms): 482 to 941 s each on 16 vCPUs (AMD EPYC, Intel Xeon)."]}